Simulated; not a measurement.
{"formula": "LiCuVO4", "space_group": "Imma", "property": "the electronic and static permittivities, Born charges and optical vibrations at Γ", "method": {"name": "the dielectric response, starting from the crystal as relaxed in HSEsol", "program": "our DFT code", "run_in": "HSEsol", "as_run": ["Our DFT code calculated the response to a field and the vibrations at Γ by perturbation theory in HSEsol, for the relaxed crystal, in its magnetic order and averaged over that order's domains. The force constants come from a coarser k-mesh than usual, on which soft polar vibrations come out too soft."], "by_quantity": ["birefringence: HSEsol, of the electrons alone, at long wavelengths; in size", "refractive index: HSEsol, of the electrons alone, at long wavelengths"], "in_general": "Perturbation theory gives the electronic permittivity and, except in most magnets, the Born charges. Where it can't take the ground state's functional, another stands in. Harmonic vibrations give the ions' part. Against measurements, r²SCAN's electronic permittivity was typically 5% off (HSE06's 2%), at worst 31% high or 66% low, and the top frequency 3%. Across 120 crystals, r²SCAN's static permittivity was typically 4% off below 20, and 21% above. Our DFT code gives the electrons' response and force constants. A repeat uses VASP. Our own scripts take slopes where runs give only forces or Berry phases, impose symmetry and sum rules, find the modes, and apply Gonze and Lee's formulas."}, "notes": ["Our DFT code calculated the response to a field and the vibrations at Γ by perturbation theory in HSEsol, for the relaxed crystal, in its magnetic order and averaged over that order's domains. The force constants come from a coarser k-mesh than usual, on which soft polar vibrations come out too soft."], "structure": {"cell": {"a": 5.582, "b": 5.709, "c": 8.688}, "sites": [["Li", "4c", 0.25, 0.25, 0.25], ["Cu", "4a", 0, 0, 0], ["V", "4e", 0, 0.25, 0.616], ["O", "8h", 0, 0.0155, 0.7258], ["O", "8i", 0.237, 0.25, -0.0014]], "relaxed_in": "HSEsol", "starting_structure": "a measured one from the Crystallography Open Database"}, "values": {"electronic_permittivity": 4.26, "static_permittivity": 12.3, "refractive_index": 2.063, "birefringence": 0.214, "lowest_optical_vibration_at_Γ_in_cm⁻¹": 109, "highest_vibration_at_Γ_without_the_longitudinal_shift_in_cm⁻¹": 940, "highest_vibration_at_Γ_with_the_longitudinal_shift_in_cm⁻¹": 1007}, "notes_on_the_results": {"notes": ["Electronic permittivity ε∞, with the ions held: 4.73 along a, 4.19 along b and 3.85 along c, with a mean of 4.26. Well below the gap and above the vibrations, the mean gives a refractive index of 2.063, and the birefringence is 0.214.", "Born charges in e, as means over directions: Li +1.36 (principal values +0.88, +1.51 and +1.69), Cu +2.26 (principal values +1.31, +2.65 and +2.82), V +3.95 (principal values +3.52, +3.55 and +4.76), O1 −1.69 (principal values −3.11, −1.00 and −0.94), O2 −2.10 (principal values −3.87, −1.42 and −1.00).", "Static permittivity, with the ions free and the cell held: 10.9 along a, 10.4 along b and 15.6 along c, with a mean of 12.3. Of the 8.04 that the ions add to the mean, 2.06 comes from the vibration at 151 cm⁻¹ (kinetic energy 59% Cu, 21% O and 17% V), 1.30 from that at 320 cm⁻¹ (85% Li and 12% O) and 1.07 from that at 662 cm⁻¹ (65% O and 34% V). The polar vibrations' mean frequency, weighted by what each adds and taken over inverse squares, is 233 cm⁻¹.", "Optical vibrations at Γ, without the longitudinal shift, run from 109 to 940 cm⁻¹, and number 39. The lowest one's kinetic energy is 97% Cu, and the highest one's 87% O and 13% V. With the field that a long polar wave brings, the highest frequency in any direction is 1007 cm⁻¹, and that vibration's kinetic energy is 67% O and 33% V."]}, "run_times": {"this_calculation": ["Our DFT code, HSEsol DFPT Γ-point phonons with their ground state (28 atoms, 15 k-points, spin-polarised): 3.1 h on 32 vCPUs (AMD EPYC).", "Our DFT code, HSEsol single point (28 atoms, 32 k-points, spin-polarised): 7.6 min on 16 vCPUs (Intel Xeon).", "Our DFT code, HSEsol DFPT permittivity and Born charges with their ground state (28 atoms, 32 k-points, spin-polarised): 21 min on 32 vCPUs (AMD EPYC).", "Together these used 113 vCPU-hours."]}}